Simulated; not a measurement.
{"formula": "AgMg(SO4)2", "space_group": "P-1", "property": "relaxed structure and formation energy", "method": {"name": "r²SCAN", "program": "dft", "known_error": "On oxides and halides in our tests, it missed measured formation enthalpies by 0.07 eV per atom and volumes by 1% on average. Its competing phases and elements may have used any of our builds. Put on one zero, their energies agreed within 0.13 meV per atom in nine of ten, but about one magnetic run in fifty ended in another state."}, "notes": ["A learned potential took the relaxation's first steps, and DFT finished it. No distortion of lower symmetry was looked for, except any that an order of spins or orbitals brings, so the crystal may be unstable against one.", "The hull is built from a list of measured and predicted phases of these elements, in the same method. Most of those were relaxed by a learned potential and then loosely by DFT, which in a few left the potential's cell as it was.", "In our tests the cohesive energies of 22 transition metals missed by 0.4 eV per atom on average, and a compound carries its elements' errors in proportion.", "A label such as O1 counts that element's sites, in the structure's order.", "Its gap is called direct or indirect in the zone of the magnetic cell, which is twice as large as the crystal's primitive cell and folds its bands.", "r²SCAN can choose the wrong magnetic order, or give one to a crystal that really has none."], "caution": "Some of these results are doubtful; see the notes after them.", "values": {"formation_energy_eV_per_atom": -1.514, "energy_above_hull_meV_per_atom": 65, "cohesive_energy_eV_per_atom": 4.28, "band_gap_eV": 0.33, "gap_is_direct": false, "least_direct_gap_eV": 0.39, "density_g_per_cm3": 3.68, "volume_Å3_per_atom": 12.2, "magnetic_order": "antiferromagnetic", "kind_of_order_is_decided_in_this_method": true, "net_moment_μB_per_formula_unit": 0.0, "dimensions_of_bonding": 3, "is_polar": false, "nearest_neighbours_Å": {"S–O": 1.46, "Mg–O": 2.01, "Ag–O": 2.08}, "neighbours": {"Ag": "4 O (2 at 2.08 and 2 at 2.46 Å, the nearest two 180° apart) [AgO₄ square, uneven bonds]", "Mg": "6 O (2 at 2.01, 2 at 2.04 and 2 at 2.32 Å) [MgO₆ octahedron, uneven bonds, angles 84 to 96°]", "S": "4 O (2 at 1.46, 1 at 1.49 and 1 at 1.50 Å)", "O1 and O3": "1 S at 1.46 Å and 1 Mg at 2.01 to 2.04 Å", "O2": "1 S at 1.49 Å and 1 Ag at 2.08 Å (S–O–Ag 115°)", "O4": "1 S at 1.50 Å, 1 Mg at 2.32 Å and 1 Ag at 2.46 Å"}, "lowest_mixture_of_other_formulas": [{"formula": "MgSO4", "space_group": "Cmcm", "share_of_atoms": 0.5, "formation_energy_eV_per_atom": -2.123, "structure_is_from": "the Materials Project"}, {"formula": "AgSO4", "space_group": "C2/c", "share_of_atoms": 0.5, "formation_energy_eV_per_atom": -1.013, "structure_is_from": "the Materials Project"}], "energy_above_that_mixture_meV_per_atom": 54}, "structure": {"cell": {"a": 4.809, "b": 4.98, "c": 7.31, "alpha": 77.04, "beta": 72.36, "gamma": 61.81}, "sites": [["Ag", "1a", 0, 0, 0], ["Mg", "1h", 0.5, 0.5, 0.5], ["S", "2i", 0.2398, 0.2115, 0.2541], ["O", "2i", 0.0587, 0.5428, 0.6529], ["O", "2i", 0.2304, 0.2321, 0.0492], ["O", "2i", 0.2803, 0.9076, 0.3477], ["O", "2i", 0.4781, 0.7338, 0.7488]], "relaxed_in": "r²SCAN", "before_relaxation": {"source": "a calculated one from the Alexandria database", "space_group": "R-3", "cell": {"a": 4.843, "c": 22.2}, "sites": [["Ag", "3a", 0, 0, 0], ["Mg", "3b", 0, 0, 0.5], ["S", "6c", 0, 0, 0.2444], ["O", "6c", 0, 0, 0.3124], ["O", "18f", 0.0231, 0.3017, 0.2239]]}}, "notes_on_the_results": {"notes": ["The crystal's relaxation began in space group R-3 with 12 atoms in the primitive cell, and didn't keep that symmetry.", "Through its 4 O, Ag shares corners with 2 Mg and 4 S. Through its 6 O, Mg shares corners with 2 Ag and 6 S. Through its 4 O, S shares corners with 2 Ag and 3 Mg.", "The formation energy is relative to fcc Ag, hcp Mg, orthorhombic S₈ and O₂ molecules.", "The crystal lies 65 meV per atom above another structure of this formula, one built by analogy with a form of CuMgS₂O₈, in space group P2_1/c. That structure has a formation energy of −1.579 eV per atom and 12.5 Å³ per atom, and is listed with 24 atoms in its primitive cell. On its own mesh of k-points, that structure's gap is 0.8 eV in r²SCAN (a full calculation may find another magnetic order, and a gap that differs by about 1 eV).", "The starting structure's symmetry leaves electrons in a partly filled degenerate level, so strains that split it were tried too, and led to this state.", "Without a U, the gap in r²SCAN of a compound with moments on an open d shell can be several times too narrow."]}, "run_times": {"relaxation_and_ground_state": ["The learned potential PET-MAD, first guess at the structure, which DFT may not use (12 atoms): 14 s on 4 vCPUs (Intel Xeon).", "r²SCAN single point, 7 runs (12 atoms): from 8 s (81 k-points, spin-polarised) to 17 s (81 k-points, spin-polarised, light settings) on 4 vCPUs (AMD EPYC), summing to 86 s.", "r²SCAN single point, 15 runs (spin-polarised): from 6 s (12 atoms, 144 k-points, light settings) to 22 s (24 atoms, 140 k-points) on 16 vCPUs (AMD EPYC), summing to 2.7 min.", "r²SCAN relaxation, 4 runs (12 atoms, spin-polarised): from 10 s (140 k-points, 2 steps) to 84 s (288 k-points, 15 steps) on 16 vCPUs (AMD EPYC), summing to 2.1 min.", "r²SCAN single point with band energies, 3 runs (24 atoms, 140 k-points, spin-polarised): from 20 s (bands at 51 k-points) to 37 s (bands at 259 k-points) on 16 vCPUs (AMD EPYC), summing to 78 s.", "Together these used 1.7 vCPU-hours."]}}